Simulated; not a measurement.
{"formula": "Y2Au2Sn3", "space_group": "Cmcm", "property": "optical response and colour of a metal", "method": {"name": "r²SCAN", "program": "dft", "known_error": "In our tests on 21 metals, its reflectance near 633 nm missed the measured one by 4 percentage points in the median, but by 19 to 28 in copper, TiN and AuAl₂, and in an earlier test by 38 in VN."}, "notes": ["The spectrum is that of independent particles, without local fields or spin–orbit coupling. The free electrons' damping isn't calculated, but taken as 0.1 eV. The transitions between bands are smeared by 0.1 eV, and their lifetimes, which would smooth peaks and dips, are left out.", "A reflectance is a flat surface's at normal incidence, and the colour is that of its mirror reflection in daylight. They and ε are means over polarisations. The film is free-standing and has that mean ε, and the sunlight is AM1.5G. The sphere is far smaller than the wavelength, and a value for a range is a mean over photon energy.", "r²SCAN puts the filled d bands of Au too high, so any transitions from them begin too low, in a true metal by some tenths of an eV.", "The lowest plasmon is taken as the first energy at which ε₁ rises through zero with an ε₂ under 2, or under 5 if that zero is sharp. The strongest peak of energy loss can lie far higher. Over 8 eV ε₁ often grazes zero, so the plasmon can be many eV wide, and another zero could have counted. Its energy hasn't been tested against measurement.", "The remaining notes are on the crystal's structure and ground state.", "r²SCAN puts grey tin, the reference for Sn, about 0.1 eV per atom too far below white tin, the metal (against the real difference in Mehl et al., arXiv:2010.07168). So a metal's formation energy can be about 0.1 eV too high for each Sn atom, as our fit to measured intermetallics also finds, with a wide scatter. That changes its energy above the hull only where elemental Sn is a competing phase."], "caution": "The crystal's structure or ground state is in some doubt; see the notes after the results.", "structure": {"cell": {"a": 4.677, "b": 21.062, "c": 6.739}, "sites": [["Y", "4c", 0, 0.0235, 0.25], ["Y", "4c", 0, 0.8415, 0.25], ["Au", "8f", 0, 0.2905, 0.4891], ["Sn", "4c", 0, 0.1791, 0.25], ["Sn", "8f", 0, 0.4251, 0.0278]], "relaxed_in": "r²SCAN", "starting_structure": "a guess, made by putting other elements into a known structure and scaling its cell"}, "values": {"unscreened_plasma_energy_of_free_electrons_eV": 2.96, "least_unscreened_plasma_energy_over_polarisations_eV": 2.38, "polarisation_of_plasmon_and_onset": "along a", "lowest_plasmon_eV": 13.05, "interband_onset_eV": null, "reflectance_percent": {"450 nm": 58, "550 nm": 61, "633 nm": 64, "650 nm": 64}, "permittivity_at_633_nm": {"ε1": -9.9, "ε2": 29}, "interband_ε2": {"0.5 eV": 80, "0.75 eV": 55, "1 eV": 43, "1.25 eV": 36, "1.5 eV": 36, "2 eV": 28, "3 eV": 13, "5 eV": 7.6}, "plasmonic_quality_−ε1/ε2_at_633_nm": 0.33, "colour_CIELAB": {"L*": 83, "a*": 2, "b*": 3, "C*": 4}, "sunlight_absorbed_by_an_opaque_piece_percent": 38, "daylight_through_a_10_nm_film_percent": 20, "width_of_hyperbolic_range_eV": 0.0, "absorption_of_a_small_sphere_in_water_um2_per_um3": {"400 to 700 nm": 14, "700 to 1350 nm": 3.9}, "mean_interband_ε2_from_800_to_2500_nm": 48}, "ground_state": {"method": "r²SCAN", "program": "dft", "energy_above_hull_meV_per_atom": 183, "magnetic_order": "none"}, "notes_on_the_results": {"notes": ["The free electrons' plasma energy is 2.96 eV (3.2 along a, 2.4 along b and 3.2 along c). The plasmon is given for light polarised along a, where the crystal conducts best. That polarisation's ε₁ first rises through zero at 0.77 eV, but with an ε₂ of 43 that is too damped to count as a plasmon. The lowest zero that is sharp, or has little loss, is the plasmon at 13.05 eV.", "For light polarised along a, the ε₂ of the transitions between bands is already over 1 at 0.3 eV, the lowest energy that is looked at, so no onset is given. A clear window, in which it stays under 1 just above the plasmon, is looked for only where the plasmon lies under 5 eV.", "At 633 nm, by axis, ε is −0.45 + 19i along a, −20 + 43i along b and −9.3 + 26i along c. Depending on the polarisation, it reflects 54% along a, 73% along b and 65% along c, a contrast of 20 points by the unrounded values.", "The absorption of a small sphere of it in water has no strong, clear peak between 0.5 and 5 eV, but rises to 72 μm² per μm³ by 5 eV. The sphere's plasmon needs ε₁ near −3.5 and a small ε₂.", "From 0.3 eV, the lowest energy that is looked at, to 1.70 eV, ε₁ is negative for one polarisation and positive for another, and that is the widest of several such stretches. But to count as hyperbolic it has to be larger in size than ε₂ in both, and no such range is 0.05 eV wide. Within that stretch it comes nearest at 1.16 eV, where ε is −0.26 + 33i along a, 24 + 44i along b and −15 + 38i along c.", "The remaining notes are on the crystal's structure and ground state.", "The crystal's relaxation moved far from the starting structure."]}, "run_times": {"this_property": ["r²SCAN single point with independent-particle optics (14 atoms, 216 k-points, 108-point k-mesh for the optics, 217 bands, k·p interpolation between the k-points): 4.4 min on 4 vCPUs (Intel Xeon)."]}}